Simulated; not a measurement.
{"material": "CaSnO₃/KNbO₃ on CaSnO₃(001)", "family": "junctions of perovskite oxides", "design": {"substrate": "CaSnO3", "face": "001", "first": "CaSnO3", "second": "KNbO3"}, "junction": "CaSnO₃/KNbO₃ on CaSnO₃(001)", "structure": "perovskite", "substrate": "CaSnO₃", "face": "(001)", "method": {"program": "dft", "version": "0.2.0 for most permittivities and relaxations of superlattices", "settings": "PAW at 520 eV. Each layer is relaxed in r²SCAN as a strained bulk crystal. Its band edges are those of a dielectric-dependent hybrid, which is PBE0 with its share of exact exchange set once to the inverse of the layer's electronic permittivity in r²SCAN. r²SCAN adds the shifts from a finer k-mesh and from spin–orbit coupling. The potentials at the atoms of an r²SCAN superlattice line up the two layers, whose middles are held while the interfaces relax, and the barriers are the mean of its two interfaces'."}, "check_against_measurements": {"summary": "The barrier for holes was compared with five measured junctions (Schafranek et al., 2011; Treske et al., 2015; Baniecki et al., 2017; Kim et al., 2019; Hoffmann et al., 2026), which are too few for a verdict. Two of the five are photoemission values that their authors think 0.3 and 0.4 eV too small, and two more junctions were left out since laboratories disagree. Its mean error was 0.58 eV in a value, more than the measured values' mean size of 0.34 eV, and 0.43 eV in a change between two junctions, which beats predicting no change (0.73 eV) only through one of the five. Two barriers calculated as 1.1 eV were measured as 0.16 and 0.30 eV, and one calculated as −0.54 eV as 0.15 eV. HSE06, which hadn't been chosen beforehand, did better on the same five, with 0.37 eV in a value and 0.16 eV in a change. The barrier for electrons did worse than predicting no change, with a mean error of 1.2 eV on six junctions, whose values were derived from valence offsets and gaps, or from tunnelling fits that their authors call underestimates (Kim et al., 2017 and 2019; Cho et al., 2021). Alloys and the gaps are unchecked.", "properties": {"barrier for holes": {"bar": "missed, with too few cases, an error in a change of 0.43 eV, against a bar of 0.35 and 0.73 for predicting no change, and an error in a value of 0.58 eV, against a bar of 0.17", "least_change_taken_as_resolved": "0.75 eV"}}, "failed": {"barrier for electrons": "an error in a change of 0.83 eV, against a bar of 0.13 and 0.27 for predicting no change"}}, "warnings": "An alloy is one small ordered cell, the interfaces are undoped, and the atoms don't vibrate. Whether a layer could be grown, or would relax its strain, separate or take another structure, is untested. Each bulk layer keeps a centre of inversion, so a ferroelectric is calculated unpolarised. The superlattice's free planes can polarise. In five junctions with a titanate, barring their moves in the plane changed the r²SCAN line-up by up to 0.05 eV. Relaxed in the DFT code's r²SCAN, eleven alloys' lattice constants lay from 0.1% below to 0.8% above the interpolated ones, so an alloy's strains can be out by that much. Two B cations in equal amounts are in rock-salt order, whose gap may be far from a random alloy's. The layers share an AO plane at one interface and a BO₂ plane at the other, and the barriers are the mean of the two. Those planes leave no charge even where the cations' valences differ, so any electron gas is left out.", "definitions": "The barrier for electrons is the second layer's conduction edge less the first's, and that for holes is the first's valence edge less the second's. Of the four methods, the last is the result, and the only one that the check against measurements speaks of. The substrate only sets the lattice in the plane. Strain is positive under tension, against a lattice that in an alloy is interpolated linearly between calculated ones.", "barriers_from_the_first_layer_into_the_second_eV": {"r²SCAN": {"electrons": -1.1, "holes": -0.213}, "HSE06": {"electrons": -1.056, "holes": -0.293}, "dielectric-dependent hybrid": {"electrons": -1.236, "holes": -0.765}, "that hybrid with spin–orbit coupling": {"electrons": -1.278, "holes": -0.772}}, "calculated_alignment": "straddling (type I)", "layers": [{"material": "CaSnO₃", "is_an_ordered_model_of_an_alloy": false, "strains_along_the_cell_vectors_in_the_plane_percent": [0.0, 0.0], "principal_strains_in_the_plane_percent": [0.0, 0.0], "strain_along_the_growth_percent": -0.08, "mean_bonds_A": {"Sn–O": 2.063}, "mean_B_O_B_angles_degrees": {"in the plane": 147.4, "across the plane": 145.7}, "electronic_permittivity_r2scan": 3.93, "share_of_exact_exchange": 0.255, "orbitals_of_the_edges_r2scan": {"valence": {"O 2p": 0.989, "Ca 3p": 0.005}, "conduction": {"O 2s": 0.246, "O 2p": 0.224, "Sn 5s": 0.386, "Ca 3s": 0.007, "Ca 4s": 0.138}}, "gap_eV": {"r²SCAN": 3.287, "HSE06": 4.21, "dielectric-dependent hybrid": 4.982, "that hybrid with spin–orbit coupling": 4.986}, "structure_before_relaxing_A": {"symbols": ["O", "O", "O", "O", "O", "O", "O", "O", "O", "O", "O", "O", "Sn", "Sn", "Sn", "Sn", "Ca", "Ca", "Ca", "Ca"], "cell": [[5.593, 0.0, 0.0], [0.0, 5.593, 0.0], [0.0, 0.0, 7.909]], "positions": [[1.258425, 1.538075, -0.197742], [4.054925, 1.258425, 0.197742], [1.538075, 4.334575, -0.197742], [4.334575, 4.054925, 0.197742], [0.279625, 0.0, 1.97725], [2.516875, 2.7965, 1.97725], [1.258425, 1.538075, 4.152242], [4.054925, 1.258425, 3.756758], [1.538075, 4.334575, 4.152242], [4.334575, 4.054925, 3.756758], [-0.279625, 0.0, 5.93175], [3.076125, 2.7965, 5.93175], [0.0, 0.0, 0.0], [2.7965, 2.7965, 0.0], [0.0, 0.0, 3.9545], [2.7965, 2.7965, 3.9545], [2.7965, 0.0, 1.97725], [0.0, 2.7965, 1.97725], [2.7965, 0.0, 5.93175], [0.0, 2.7965, 5.93175]]}, "structure_after_relaxing_A": {"symbols": ["O", "O", "O", "O", "O", "O", "O", "O", "O", "O", "O", "O", "Sn", "Sn", "Sn", "Sn", "Ca", "Ca", "Ca", "Ca"], "cell": [[5.593, 0.0, 0.0], [0.0, 5.593, 0.0], [0.0, 0.0, 7.902447]], "positions": [[1.115917, 1.671458, 7.477641], [3.912417, 1.125042, 0.424807], [1.680583, 4.467958, 7.477641], [4.477083, 3.921542, 0.424807], [0.5728, 0.207609, 1.975612], [2.2237, 3.004109, 1.975612], [1.115917, 1.671458, 4.376031], [3.912417, 1.125042, 3.526417], [1.680583, 4.467958, 4.376031], [4.477083, 3.921542, 3.526417], [5.0202, -0.207609, 5.926836], [3.3693, 2.588891, 5.926836], [0.0, 0.0, 0.0], [2.7965, 2.7965, 0.0], [-0.0, 0.0, 3.951224], [2.7965, 2.7965, 3.951224], [2.860083, -0.270227, 1.975612], [-0.063583, 2.526273, 1.975612], [2.732917, 0.270227, 5.926836], [0.063583, 3.066727, 5.926836]]}}, {"material": "KNbO₃", "is_an_ordered_model_of_an_alloy": false, "strains_along_the_cell_vectors_in_the_plane_percent": [-1.04, -1.04], "principal_strains_in_the_plane_percent": [-1.04, -1.04], "strain_along_the_growth_percent": 0.4, "mean_bonds_A": {"Nb–O": 1.987}, "mean_B_O_B_angles_degrees": {"in the plane": 179.9, "across the plane": 179.9}, "electronic_permittivity_r2scan": 5.68, "share_of_exact_exchange": 0.176, "orbitals_of_the_edges_r2scan": {"valence": {"O 2p": 1.0}, "conduction": {"Nb 4d": 1.0}}, "gap_eV": {"r²SCAN": 1.974, "HSE06": 2.861, "dielectric-dependent hybrid": 2.98, "that hybrid with spin–orbit coupling": 2.936}, "structure_before_relaxing_A": {"symbols": ["O", "O", "O", "O", "O", "O", "O", "O", "O", "O", "O", "O", "Nb", "Nb", "Nb", "Nb", "K", "K", "K", "K"], "cell": [[5.593, 0.0, 0.0], [0.0, 5.593, 0.0], [0.0, 0.0, 8.042478]], "positions": [[1.258425, 1.538075, -0.201091], [4.054925, 1.258425, 0.201091], [1.538075, 4.334575, -0.201091], [4.334575, 4.054925, 0.201091], [0.27961, 0.0, 2.010619], [2.51689, 2.7965, 2.010619], [1.258425, 1.538075, 4.222329], [4.054925, 1.258425, 3.820148], [1.538075, 4.334575, 4.222329], [4.334575, 4.054925, 3.820148], [-0.27961, 0.0, 6.031858], [3.07611, 2.7965, 6.031858], [0.0, 0.0, 0.0], [2.7965, 2.7965, 0.0], [0.0, 0.0, 4.021239], [2.7965, 2.7965, 4.021239], [2.7965, 0.0, 2.010619], [0.0, 2.7965, 2.010619], [2.7965, 0.0, 6.031858], [0.0, 2.7965, 6.031858]]}, "structure_after_relaxing_A": {"symbols": ["O", "O", "O", "O", "O", "O", "O", "O", "O", "O", "O", "O", "Nb", "Nb", "Nb", "Nb", "K", "K", "K", "K"], "cell": [[5.593, 0.0, 0.0], [0.0, 5.593, 0.0], [0.0, 0.0, 8.02425]], "positions": [[1.397485, 1.399005, 8.02342], [4.193985, 1.397495, 0.00083], [1.399015, 4.195505, 8.02342], [4.195515, 4.193995, 0.00083], [0.000961, 0.000117, 2.006062], [2.795539, 2.796617, 2.006062], [1.397485, 1.399005, 4.012955], [4.193985, 1.397495, 4.011295], [1.399015, 4.195505, 4.012955], [4.195515, 4.193995, 4.011295], [5.592039, -0.000117, 6.018187], [2.797461, 2.796383, 6.018187], [0.0, -0.0, 0.0], [2.7965, 2.7965, 0.0], [0.0, -0.0, 4.012125], [2.7965, 2.7965, 4.012125], [2.796457, -3.9e-05, 2.006062], [4.3e-05, 2.796461, 2.006062], [2.796543, 3.9e-05, 6.018187], [-4.3e-05, 2.796539, 6.018187]]}}], "superlattice": {"thicknesses_A": {"CaSnO₃": 21.7, "KNbO₃": 26.1}, "atoms_held": [1, 3, 6, 8, 11, 14, 17, 20, 23, 26, 29, 31, 34, 36, 39, 42, 45, 48, 51, 53, 56, 59, 63, 66, 70, 73, 76, 79, 82, 85, 89, 92, 95, 98, 102, 105, 108, 111, 115, 118], "structure_before_relaxing_A": {"symbols": ["O", "O", "O", "O", "O", "O", "O", "O", "O", "O", "O", "O", "O", "O", "O", "O", "O", "O", "O", "O", "O", "O", "O", "O", "O", "O", "O", "O", "O", "O", "O", "O", "O", "Sn", "Sn", "Sn", "Sn", "Sn", "Sn", "Sn", "Sn", "Sn", "Sn", "Sn", "Ca", "Ca", "Ca", "Ca", "Ca", "Ca", "Ca", "Ca", "Ca", "Ca", "Ca", "O", "O", "O", "O", "O", "O", "O", "O", "O", "O", "O", "O", "O", "O", "O", "O", "O", "O", "O", "O", "O", "O", "O", "O", "O", "O", "O", "O", "O", "O", "O", "O", "O", "O", "O", "O", "O", "O", "O", "Nb", "Nb", "Nb", "Nb", "Nb", "Nb", "Nb", "Nb", "Nb", "Nb", "Nb", "Nb", "Nb", "K", "K", "K", "K", "K", "K", "K", "K", "K", "K", "K", "K", "K"], "cell": [[5.593, 0.0, 0.0], [0.0, 5.593, 0.0], [0.0, 0.0, 47.810542]], "positions": [[1.115917, 1.671458, 47.385735], [1.115917, 1.671458, 7.477641], [1.115917, 1.671458, 15.380088], [3.912417, 1.125042, 8.327254], [3.912417, 1.125042, 16.229701], [1.680583, 4.467958, 47.385735], [1.680583, 4.467958, 7.477641], [1.680583, 4.467958, 15.380088], [4.477083, 3.921542, 8.327254], [4.477083, 3.921542, 16.229701], [0.5728, 0.207609, 1.975612], [0.5728, 0.207609, 9.878059], [0.5728, 0.207609, 17.780506], [2.2237, 3.004109, 1.975612], [2.2237, 3.004109, 9.878059], [2.2237, 3.004109, 17.780506], [1.115917, 1.671458, 4.376031], [1.115917, 1.671458, 12.278478], [1.115917, 1.671458, 20.180925], [3.912417, 1.125042, 3.526417], [3.912417, 1.125042, 11.428864], [3.912417, 1.125042, 19.331311], [1.680583, 4.467958, 4.376031], [1.680583, 4.467958, 12.278478], [1.680583, 4.467958, 20.180925], [4.477083, 3.921542, 3.526417], [4.477083, 3.921542, 11.428864], [4.477083, 3.921542, 19.331311], [5.0202, 5.385391, 5.926836], [5.0202, 5.385391, 13.829283], [3.3693, 2.588891, 5.926836], [3.3693, 2.588891, 13.829283], [3.3693, 2.588891, 21.73173], [-0.0, -0.0, -0.0], [-0.0, -0.0, 7.902447], [-0.0, -0.0, 15.804894], [2.7965, 2.7965, 7.902447], [2.7965, 2.7965, 15.804894], [-0.0, -0.0, 3.951224], [-0.0, -0.0, 11.853671], [-0.0, -0.0, 19.756118], [2.7965, 2.7965, 3.951224], [2.7965, 2.7965, 11.853671], [2.7965, 2.7965, 19.756118], [2.860083, 5.322773, 1.975612], [2.860083, 5.322773, 9.878059], [2.860083, 5.322773, 17.780506], [5.529417, 2.526273, 1.975612], [5.529417, 2.526273, 9.878059], [5.529417, 2.526273, 17.780506], [2.732917, 0.270227, 5.926836], [2.732917, 0.270227, 13.829283], [0.063583, 3.066727, 5.926836], [0.063583, 3.066727, 13.829283], [0.063583, 3.066727, 21.73173], [1.397485, 1.399005, 23.736962], [1.397485, 1.399005, 31.761212], [1.397485, 1.399005, 39.785462], [4.193985, 1.397495, 23.738622], [4.193985, 1.397495, 31.762872], [4.193985, 1.397495, 39.787122], [4.193985, 1.397495, 0.00083], [1.399015, 4.195505, 23.736962], [1.399015, 4.195505, 31.761212], [1.399015, 4.195505, 39.785462], [4.195515, 4.193995, 23.738622], [4.195515, 4.193995, 31.762872], [4.195515, 4.193995, 39.787122], [4.195515, 4.193995, 0.00083], [0.000961, 0.000117, 25.743854], [0.000961, 0.000117, 33.768104], [0.000961, 0.000117, 41.792354], [2.795539, 2.796617, 25.743854], [2.795539, 2.796617, 33.768104], [2.795539, 2.796617, 41.792354], [1.397485, 1.399005, 27.750747], [1.397485, 1.399005, 35.774997], [1.397485, 1.399005, 43.799247], [4.193985, 1.397495, 27.749087], [4.193985, 1.397495, 35.773337], [4.193985, 1.397495, 43.797587], [1.399015, 4.195505, 27.750747], [1.399015, 4.195505, 35.774997], [1.399015, 4.195505, 43.799247], [4.195515, 4.193995, 27.749087], [4.195515, 4.193995, 35.773337], [4.195515, 4.193995, 43.797587], [5.592039, 5.592883, 21.731729], [5.592039, 5.592883, 29.755979], [5.592039, 5.592883, 37.780229], [5.592039, 5.592883, 45.804479], [2.797461, 2.796383, 29.755979], [2.797461, 2.796383, 37.780229], [2.797461, 2.796383, 45.804479], [-0.0, -0.0, 23.737792], [-0.0, -0.0, 31.762042], [-0.0, -0.0, 39.786292], [2.7965, 2.7965, 23.737792], [2.7965, 2.7965, 31.762042], [2.7965, 2.7965, 39.786292], [2.7965, 2.7965, 0.0], [-0.0, -0.0, 27.749917], [-0.0, -0.0, 35.774167], [-0.0, -0.0, 43.798417], [2.7965, 2.7965, 27.749917], [2.7965, 2.7965, 35.774167], [2.7965, 2.7965, 43.798417], [2.796457, 5.592961, 25.743854], [2.796457, 5.592961, 33.768104], [2.796457, 5.592961, 41.792354], [4.3e-05, 2.796461, 25.743854], [4.3e-05, 2.796461, 33.768104], [4.3e-05, 2.796461, 41.792354], [2.796543, 3.9e-05, 21.731729], [2.796543, 3.9e-05, 29.755979], [2.796543, 3.9e-05, 37.780229], [2.796543, 3.9e-05, 45.804479], [5.592957, 2.796539, 29.755979], [5.592957, 2.796539, 37.780229], [5.592957, 2.796539, 45.804479]]}, "structure_after_relaxing_A": {"symbols": ["O", "O", "O", "O", "O", "O", "O", "O", "O", "O", "O", "O", "O", "O", "O", "O", "O", "O", "O", "O", "O", "O", "O", "O", "O", "O", "O", "O", "O", "O", "O", "O", "O", "Sn", "Sn", "Sn", "Sn", "Sn", "Sn", "Sn", "Sn", "Sn", "Sn", "Sn", "Ca", "Ca", "Ca", "Ca", "Ca", "Ca", "Ca", "Ca", "Ca", "Ca", "Ca", "O", "O", "O", "O", "O", "O", "O", "O", "O", "O", "O", "O", "O", "O", "O", "O", "O", "O", "O", "O", "O", "O", "O", "O", "O", "O", "O", "O", "O", "O", "O", "O", "O", "O", "O", "O", "O", "O", "O", "Nb", "Nb", "Nb", "Nb", "Nb", "Nb", "Nb", "Nb", "Nb", "Nb", "Nb", "Nb", "Nb", "K", "K", "K", "K", "K", "K", "K", "K", "K", "K", "K", "K", "K"], "cell": [[5.593, 0.0, 0.0], [0.0, 5.593, 0.0], [0.0, 0.0, 47.810542]], "positions": [[1.219541, 1.631971, 47.695045], [1.115917, 1.671458, 7.477641], [1.115034, 1.66724, 15.359436], [3.912417, 1.125042, 8.327254], [3.896801, 1.116471, 16.223445], [1.653553, 4.39482, 47.700172], [1.680583, 4.467958, 7.477641], [1.674978, 4.469117, 15.385229], [4.477083, 3.921542, 8.327254], [4.46925, 3.927296, 16.253499], [0.50768, 0.174647, 2.003548], [0.5728, 0.207609, 9.878059], [0.546549, 0.222011, 17.769735], [2.327631, 2.938737, 1.978788], [2.2237, 3.004109, 9.878059], [2.23049, 2.977533, 17.760448], [1.110661, 1.673622, 4.3693], [1.115917, 1.671458, 12.278478], [1.013801, 1.724424, 20.124608], [3.891847, 1.10265, 3.536756], [3.912417, 1.125042, 11.428864], [3.908402, 1.150496, 19.346264], [1.683446, 4.467153, 4.360829], [1.680583, 4.467958, 12.278478], [1.545895, 4.372319, 20.056014], [4.490747, 3.901356, 3.53127], [4.477083, 3.921542, 11.428864], [4.406948, 3.94383, 19.451818], [5.014592, 5.379174, 5.933378], [5.0202, 5.385391, 13.829283], [3.374383, 2.58417, 5.933419], [3.3693, 2.588891, 13.829283], [3.174186, 2.7806, 21.803196], [0.002884, -0.021715, 0.014911], [0.0, 0.0, 7.902447], [-0.009632, 0.008986, 15.800485], [2.7965, 2.7965, 7.902447], [2.793274, 2.792872, 15.798432], [-0.01613, -0.000858, 3.967332], [0.0, 0.0, 11.853671], [-0.009266, 0.011962, 19.737676], [2.808612, 2.79329, 3.966699], [2.7965, 2.7965, 11.853671], [2.732053, 2.766325, 19.747126], [2.823655, 5.348583, 1.947687], [2.860083, 5.322773, 9.878059], [2.834207, 5.316467, 17.781423], [5.557969, 2.555336, 1.949518], [5.529417, 2.526273, 9.878059], [5.516158, 2.561133, 17.834609], [2.72692, 0.267654, 5.923434], [2.732917, 0.270227, 13.829283], [0.067707, 3.064449, 5.927368], [0.063583, 3.066727, 13.829283], [0.010681, 3.077766, 21.696681], [1.307422, 1.480608, 23.576932], [1.397485, 1.399005, 31.761212], [1.389335, 1.441176, 39.777195], [4.123156, 1.320032, 23.871461], [4.193985, 1.397495, 31.762872], [4.200018, 1.439797, 39.792259], [3.995241, 1.256188, 0.338226], [1.414314, 4.182169, 23.603037], [1.399015, 4.195505, 31.761212], [1.411333, 4.232269, 39.777195], [4.27166, 4.113542, 23.868052], [4.195515, 4.193995, 31.762872], [4.182841, 4.230892, 39.79212], [4.358549, 3.987754, 0.349342], [0.094143, 0.009128, 25.750253], [0.000961, 0.000117, 33.768104], [0.021299, 0.007917, 41.78074], [2.732759, 2.800536, 25.749477], [2.795539, 2.796617, 33.768104], [2.770849, 2.80585, 41.79578], [1.400283, 1.431102, 27.782849], [1.397485, 1.399005, 35.774997], [1.404475, 1.384153, 43.828048], [4.213829, 1.435585, 27.729154], [4.193985, 1.397495, 35.773337], [4.182695, 1.383669, 43.74446], [1.415878, 4.227956, 27.782602], [1.399015, 4.195505, 35.774997], [1.396324, 4.174715, 43.829223], [4.194811, 4.2335, 27.72593], [4.195515, 4.193995, 35.773337], [4.201083, 4.174194, 43.746124], [5.352855, 5.474562, 21.828122], [5.585668, 5.601545, 29.757145], [5.592039, 5.592883, 37.780229], [5.47677, 5.588232, 45.766152], [2.814834, 2.805742, 29.757803], [2.797461, 2.796383, 37.780229], [2.921367, 2.79056, 45.825342], [-0.016237, 0.118435, 23.742797], [0.0, 0.0, 31.762042], [0.002029, -0.076295, 39.807899], [2.835713, 2.898394, 23.735667], [2.7965, 2.7965, 31.762042], [2.795198, 2.722739, 39.764931], [2.733636, 2.785994, -0.028225], [0.013466, -0.081082, 27.755892], [0.0, 0.0, 35.774167], [-0.009092, 0.096918, 43.831998], [2.800149, 2.714531, 27.752384], [2.7965, 2.7965, 35.774167], [2.803059, 2.891046, 43.757333], [2.802451, 5.588398, 25.771034], [2.796457, 5.592961, 33.768104], [2.79419, 5.605786, 41.785692], [0.015539, 2.801784, 25.772907], [4.3e-05, 2.796461, 33.768104], [0.001378, 2.803248, 41.786293], [2.773821, 0.108847, 21.764304], [2.802555, -0.015953, 29.765975], [2.796543, 3.9e-05, 37.780229], [2.79107, 0.055693, 45.761819], [5.595578, 2.78068, 29.76574], [5.592957, 2.796539, 37.780229], [5.587502, 2.856402, 45.767777]]}}, "run_times": ["r²SCAN relaxation of a strained layer in the DFT code, 4 runs (20 atoms): 16 to 49 s each on 16 vCPUs (AMD EPYC, Intel Xeon).", "r²SCAN bands and permittivity of a strained layer in the DFT code, 2 runs (20 atoms): 43 to 80 s each on 16 vCPUs (AMD EPYC).", "r²SCAN, HSE06, dielectric-dependent hybrid and spin–orbit levels of a strained layer in the DFT code, 2 runs (20 atoms): 88 to 113 s each on 16 vCPUs (AMD EPYC).", "r²SCAN relaxation of the superlattice (120 atoms): 297 s on 16 vCPUs (AMD EPYC)."]}